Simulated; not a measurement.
{"property": "binding energies and charge levels of a defect pair", "host": "zinc-blende InP", "formula": "InP", "space_group": "F-43m", "defect": "Cd on a site of In next to O on a site of P", "symbol": "Cd_In–O_P", "method": "The defects' values and the gaps are calculated by DFT, and not measured. The main ones are the hybrid HSE06's, with r²SCAN's beside them where those were obtained. The program is the DFT code, a plane-wave PAW code, at 420 eV, with one mean-value k-point in each supercell. In every functional the cell is held at r²SCAN's lattice, and the host's sites and the distances between them are r²SCAN's. At each charge r²SCAN relaxed many starts in the small cell (sites, bonds made or broken, spins and random moves), and the best of those in the main cell. HSE06 then relaxed the best few at the charges that might be stable, with further starts where a carrier might settle on one atom. In the main cell the lowest states' energies add r²SCAN's change from that k-point to a 2×2×2 mesh. Charged cells have Kumagai and Oba's correction (Phys. Rev. B 89, 195205), by our own code, with the static permittivity. Band edges are the perfect crystal's in the same functional, a hybrid's from a coarse mesh plus r²SCAN's change to a fine one, and they aren't shifted to the measured gap. As a check of the size, r²SCAN's lowest structures were relaxed again in the large cell. There is no spin–orbit coupling, dispersion term or vibrational energy. Each run's spin is collinear and fixed. Open shells with no net spin were tried only on dangling bonds in a covalent crystal, or where some moments had turned over by themselves. Holes on separate anions were mostly tried only with parallel spins, so their net spin is undecided.", "known_error": "Against 60 measured levels of pairs, most of them in Si and none a deep one in an oxide, this method's HSE06 missed by 0.09 eV on average and by at most 0.42, so close levels or spins may be in the wrong order, and 14 of the 60 came out metastable or at or beyond a band's edge. Against 18 measured binding energies HSE06 missed by 0.21 eV on average and by at most 0.74, nearly always binding too strongly. Other functionals' values weren't checked against measurements. Levels in wide-gap oxides and nitrides are probably less sure, since they move with the share of exact exchange. The large cell moved about 95% of r²SCAN's levels and bindings by 0.09 eV or less, though it tends to move a layered host's further. Searching 61 defects again, with three times the random moves, found a lower state in HSE06 for 5 of them, by 0.2 to 0.5 eV, and at 7 of 183 stable charges.", "definitions": "The two parts are nearest neighbours of their kinds of site, and an interstitial lies beside its partner or on an atom beside it. A binding energy is the separate parts' energy less the pair's, so it's positive where they attract. At a fixed charge the parts share it in the cheapest way that their counted states allow, which may leave a hole (h⁺) or an electron (e⁻) to the crystal. At a given Fermi level each has its own stable charge, and electrons come and go at that level. A neutral defect is the lowest of its neutral state and its charged ones with their carriers given to the crystal, at the band's edge or self-trapped. Each charge has the lowest sites, shape and spin that were found for it, so a level may join states on unlike sites. Levels are thermodynamic. Stable charges, structures and unlabelled values are HSE06's. A level at or just beyond an edge is of a localised state, and may lie inside the real gap, above all where HSE06's is too narrow. Another functional's values are for the same charges, from its own valence band, and may lie outside its own gap. They're left out where no such state was obtained in it, or its lowest isn't counted. A state isn't counted if a carrier has over 30% of its weight spread on the far half of the atoms, so shallow, hydrogen-like levels are missing, and such a donor or acceptor shows as charged across the gap. Nor is one in which the host breaks down at an extreme charge, by joining its anions with more holes than the parts bring or by further atoms leaving their sites, though most that have a milder charge's shape do count, as do most pairs with v_O at +2. Such states weren't searched in full. A state's energy is its cell's less the perfect cell's, with its electrons exchanged at the valence band's top and no reservoir for its atoms. Its nearest atoms are in Å from its middle. An atom's moment is the spin in its share of the cell, which can be a neighbour's dangling bond's. A small v is a vacancy.", "notes_with_values_in_HSE06_unless_they_name_another_method": [], "band_gap_eV": {"HSE06": 1.35, "r2SCAN": 1.03}, "binding_energies": {"at_fixed_charge": [{"reaction": "Cd_In(-1) + O_P(+1) → Cd_In–O_P(0)", "binding_eV": {"HSE06": 0.8, "r2SCAN": 0.69, "r2SCAN_in_the_large_cell": 0.68}}], "by_fermi_level_in_HSE06": [{"fermi_level": "the valence band's top", "reaction": "Cd_In(-1) + O_P(+1) → Cd_In–O_P(0)", "binding_eV": {"HSE06": 0.8}}, {"fermi_level": "mid-gap", "reaction": "Cd_In(-1) + O_P(+1) → Cd_In–O_P(0)", "binding_eV": {"HSE06": 0.8}}, {"fermi_level": "the conduction band's bottom", "reaction": "Cd_In(-1) + O_P(0) → Cd_In–O_P(0) + e⁻", "binding_eV": {"HSE06": 0.59}}], "between_neutral_defects_in_HSE06": {"binding_eV": {"HSE06": 1.95}, "with_their_carriers_in_the_crystal": ["Cd_In(-1)"]}, "further_apart_in_r2SCAN": {"charge": 0, "about": "Some pairings beyond nearest neighbours, on the nearest pair's kinds of site, each relaxed once at its spin, with no search. A negative energy means that it's bound more strongly.", "pairings": [{"sites_apart_Å": 4.9, "energy_above_the_nearest_pair_eV": {"r2SCAN": 0.49}}]}}, "stable_charges_in_HSE06": [0], "charge_transition_levels": [], "parts_alone": {"Cd_In": {"stable_charges_in_HSE06": [-1], "charge_transition_levels": []}, "O_P": {"stable_charges_in_HSE06": [1, 0], "charge_transition_levels": [{"transition": "(+1/0)", "above_valence_band_eV": {"HSE06": 1.14, "r2SCAN": 0.87, "r2SCAN_in_the_large_cell": 0.86}, "below_conduction_band_in_HSE06_eV": 0.21}], "levels_at_or_just_beyond_an_edge_in_HSE06": [{"transition": "(0/-1)", "above_valence_band_eV": {"HSE06": 1.43, "r2SCAN": 1.14, "r2SCAN_in_the_large_cell": 1.12}, "below_conduction_band_in_HSE06_eV": -0.08}]}}, "states": [{"method": "HSE06, with r²SCAN's change to the finer mesh in its energy", "charge": 0, "stable_for_fermi_levels_eV": [0.0, 1.35], "net_spin_μB": 0, "structure": "One Cd lies 0.37 Å from a 4-fold site of In, with 3 P at 2.50 Å. One O lies 0.48 Å from a 4-fold site of P, with 3 In at 2.20 Å. Those two atoms are 3.41 Å apart.", "energy_eV": {"HSE06": -2465.551}, "of_which_Kumagai_Oba_correction_eV": 0, "nearest_atoms": ["Cd 0.98 0.98 -0.98", "O -0.98 -0.98 0.98", "In 0.56 -2.09 2.09", "In -2.09 0.56 2.09", "In -2.09 -2.09 -0.56", "P 2.27 -0.74 -2.27", "P -0.74 2.27 -2.27", "P 2.27 2.27 0.74"]}, {"method": "HSE06, with r²SCAN's change to the finer mesh in its energy", "charge": -1, "stable_for_fermi_levels_eV": null, "net_spin_μB": 1, "structure": "One Cd lies on a 4-fold site of In, with 1 O at 2.51 Å and 3 P at 2.58 to 2.59 Å. One O lies on a 4-fold site of P, with 3 In at 2.24 Å and 1 Cd at 2.51 Å. Those two atoms are 2.51 Å apart. No atom near it has a moment of 0.1 μB.", "energy_eV": {"HSE06": -2463.868}, "of_which_Kumagai_Oba_correction_eV": 0.099}, {"method": "HSE06, with r²SCAN's change to the finer mesh in its energy", "charge": -2, "stable_for_fermi_levels_eV": null, "net_spin_μB": 0, "structure": "One O lies on a 4-fold site of P, with 3 In at 2.22 Å and 1 Cd at 2.40 Å. One Cd lies on a 4-fold site of In, with 1 O at 2.40 Å and 3 P at 2.60 Å. Those two atoms are 2.40 Å apart.", "energy_eV": {"HSE06": -2462.045}, "of_which_Kumagai_Oba_correction_eV": 0.344}], "search": {"charges_tried": [-2, -1, 0, 1, 2], "r2SCAN_relaxations_in_the_small_cell": 258, "r2SCAN_relaxations_in_the_main_cell": 22, "HSE06_relaxations": 5}, "host_crystal": {"lattice": "relaxed in r²SCAN", "primitive_cell_Å": ["2.9536 -2.9536 0.0000", "-2.9536 0.0000 -2.9536", "2.9536 2.9536 0.0000"], "atoms_Å": ["In 0.0000 0.0000 0.0000", "P 1.4768 -1.4768 -1.4768"], "static_permittivity_in_r2SCAN_xx_yy_zz": [12.7, 12.7, 12.7], "supercells": {"small": {"atoms": 64, "nearest_image_Å": 11.8}, "main": {"atoms": 216, "nearest_image_Å": 17.7, "matrix": [[-3, -6, -3], [-3, 0, 3], [-3, 0, -3]], "k_point": [0.23, -0.23, -0.25]}, "large": {"atoms": 512, "nearest_image_Å": 23.6}}}, "run_times": ["search of many r²SCAN relaxations, four at a time, in the small cell, 9 runs (64 atoms): 795 to 2,285 s each on 16 vCPUs (AMD EPYC, Intel Xeon).", "r²SCAN relaxation, in the main cell, 24 runs: 4 to 14 s each on one H100.", "HSE06 band edges, in the primitive cell (2 atoms): 10 s on 32 vCPUs (AMD EPYC).", "r²SCAN band edges, in the primitive cell, 2 runs (2 atoms): 5 to 24 s each on 32 vCPUs (AMD EPYC).", "HSE06 relaxation, in the main cell, 6 runs: 12 to 37 s each on one H100.", "r²SCAN single point, in the main cell on 2×2×2 k-points, 12 runs: 8 to 16 s each on one H100.", "r²SCAN single point, in the main cell, 3 runs: 4 to 7 s each on one H100.", "r²SCAN relaxation, in the large cell, 2 runs: 12 to 17 s each on one H100."]}